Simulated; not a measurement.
{"title": "Si in place of Ge, by its depth in Ge(001)-2×1, strained by −3.0% in its plane", "sort": "surface segregation", "process": "epitaxy on Ge from the vapour, or its doping, pretreatment or contamination", "equation": "Si (deep) + Ge (shallow) → Si (shallow) + Ge (deep)", "surface": "Ge(001)-2×1, strained by −3.0% in its plane: rows of dimers, four to a cell. It is clean.", "series": [{"series": "surface segregation, as the strain changes (dopant: Si; crystal: Ge; face: (001)-2×1; cover: none; in a cell of four dimers)", "what_changes": "the strain", "here": "strained by −3.0% in its plane"}, {"series": "surface segregation, as the dopant changes (crystal: Ge; face: (001)-2×1; cover: none; strain: strained by −3.0% in its plane; in a cell of four dimers)", "what_changes": "the dopant", "here": "Si"}], "method": {"slab": "The slab has 14 atomic layers, and was built, before its strain, at the bulk's r²SCAN+rVV10 lattice constants. Its lowest two layers are held, as is the underside's ending of H. The top's reconstruction and cover were chosen, and weren't tested against others. The dopant was relaxed from the lattice's sites. No other form, such as an interstitial, was searched for. For this record DFT relaxed all but the 32 held atoms of the slab's 128 (Ge₁₁₁SiH₁₆), in a periodic cell of 10.97 by 10.97 Å at 90° (1.20 nm²) that is 32.5 Å high.", "dft": "Plane-wave PAW DFT in our DFT code, with a cutoff of 510 eV (around which the plane waves fade out), a 2×2 mesh of k-points shifted from Γ by 0.5 and 0.5 of a step, Gaussian smearing of 0.02 eV and a dipole correction. Structures were converged on r²SCAN+rVV10's own forces, to 0.03 eV/Å unless a doubt says otherwise, by our optimiser, in which a learned potential only chooses the next point. Each energy is then a single point with a search for lower electronic states, magnetic ones included. The values in HSE06-D3(BJ), rev-vdW-DF2 and RPBE are such single points on r²SCAN+rVV10's structures, and not those methods' own minima or saddles. RPBE has no dispersion term, so can put a state that dispersion binds, as it does a large adsorbed molecule, far too high.", "search": "Each slab was relaxed by DFT from the built lattice, with no search for rebuilt forms, so a lower form may exist."}, "known_errors": ["This sort of step missed our check against measurements. Against 6 measured segregation enthalpies on Si(001) and Ge(001), r²SCAN+rVV10 was off by 0.29 eV on average (53% of their mean size), and too low in 4. On the same structures the error was 0.30 eV (53%) in HSE06-D3(BJ), 0.26 eV (47%) in rev-vdW-DF2, 0.28 eV (51%) in RPBE. Of 9 differences over 0.3 eV between those cases, r²SCAN+rVV10 had the right sign in 8, and was off by 0.39 eV (72%) on average. The references are all one laboratory's, from growth that may not have reached equilibrium, and no compound was checked.", "On our structures, mostly of non-metals, VASP's single points repeated 133 of r²SCAN+rVV10's barriers to 0.008 eV on average (1% of their mean size), and 159 reaction energies to 0.012 eV (1%). A finer k-mesh moved such values by under 0.01 eV on average (under 1%), and by 0.17 eV at most.", "Segregation energies can depend more on the k-mesh than that average, where the dopant gives a carrier. A dopant can also give its carrier to the surface's own states, and its energy then needn't have levelled off by the deep reference's layer.", "Energies are electronic ones, extrapolated to no smearing, with no zero-point, thermal or entropy terms and no spin–orbit coupling. They hold for this slab and coverage, and the slab's size wasn't varied for this case."], "values": [{"quantity": "segregation energy to the top atomic layer", "definition": "The neutral slab's energy with the Si atom there, less that with it in the ninth atomic layer, so it's negative where the shallower site is favoured. There is one Si atom to 120 Å² of the face, so neither state is the dilute bulk's.", "eV": {"r²SCAN+rVV10": 0.23, "HSE06-D3(BJ)": 0.28, "rev-vdW-DF2": 0.22, "RPBE": 0.23}, "agreement": "The slab's 3 methods with dispersion agree on the sign, and span 0.06 eV, or 26% of r²SCAN+rVV10's value. RPBE, without dispersion, has the same sign as r²SCAN+rVV10."}, {"quantity": "segregation energy to the second atomic layer", "definition": "As for the value before, at this site.", "eV": {"r²SCAN+rVV10": 0.03, "HSE06-D3(BJ)": 0.06, "rev-vdW-DF2": 0.03, "RPBE": 0.02}, "agreement": "The slab's 3 methods with dispersion agree on the sign, and span 0.03 eV."}, {"quantity": "segregation energy to the third atomic layer (between the dimer rows)", "definition": "As for the value before, at this site.", "eV": {"r²SCAN+rVV10": 0.02, "HSE06-D3(BJ)": 0.04, "rev-vdW-DF2": 0.01, "RPBE": 0.02}, "agreement": "The slab's 3 methods with dispersion agree on the sign, and span 0.03 eV."}, {"quantity": "segregation energy to the third atomic layer (under a dimer row)", "definition": "As for the value before, at this site.", "eV": {"r²SCAN+rVV10": -0.01, "HSE06-D3(BJ)": -0.02, "rev-vdW-DF2": -0.02, "RPBE": -0.03}, "agreement": "The slab's 3 methods with dispersion agree on the sign, and span 0.01 eV."}, {"quantity": "segregation energy to the fourth atomic layer (between the dimer rows)", "definition": "As for the value before, at this site.", "eV": {"r²SCAN+rVV10": 0.04, "HSE06-D3(BJ)": 0.04, "rev-vdW-DF2": 0.04, "RPBE": 0.04}, "agreement": "The slab's 3 methods with dispersion agree on the sign, and span 0.00 eV. RPBE, without dispersion, has the same sign as r²SCAN+rVV10."}, {"quantity": "segregation energy to the fourth atomic layer (under a dimer row)", "definition": "As for the value before, at this site.", "eV": {"r²SCAN+rVV10": -0.02, "HSE06-D3(BJ)": -0.03, "rev-vdW-DF2": -0.02, "RPBE": -0.02}, "agreement": "The slab's 3 methods with dispersion agree on the sign, and span 0.01 eV."}, {"quantity": "segregation energy to the sixth atomic layer", "definition": "As for the value before, at this site.", "eV": {"r²SCAN+rVV10": 0.0, "HSE06-D3(BJ)": 0.01, "rev-vdW-DF2": -0.01, "RPBE": -0.01}, "agreement": "The slab's 3 methods with dispersion lie on both sides of zero, and span 0.02 eV."}], "notes": ["HSE06-D3(BJ)'s values are less sure, since the program warned of the state “Si in the top atomic layer” (dispersion reference change)."], "states": {"about": "All of these are r²SCAN+rVV10's, unless a key names another method. An atom's number is its place in the cell, and a bonded neighbour is any atom within about 1.3 times the sum of the covalent radii, which at a saddle can be a mere contact. Bader's charges are left out where their basins were doubtful, and on a slab with covalent bonds between like atoms, where their signs can mislead. Löwdin's are on another scale, and are too positive by the electrons that their orbitals miss, as their mean shows. A slab's gap and edges are those of the whole thin slab at its k-points, surface states and underside included, so they aren't the material's own. Those points omit Γ, so they can overstate even the slab's gap, and serve only to compare states. The dipole is the whole cell's, and is positive where its positive end is on top.", "each": [{"state": "Si in the top atomic layer", "formula": "Ge₁₁₁SiH₁₆", "forms_relaxed_by_dft": 2, "bonded_neighbours_Å": {"Si6": "Ge12 2.34, Ge13 2.36, Ge8 2.45"}, "loewdin_charges_e": {"Si6": 0.27, "mean of all atoms": 0.03}, "gap_eV": {"r²SCAN+rVV10": 0.26, "HSE06-D3(BJ)": 0.52}, "band_edges_from_the_vacuum_eV": {"r²SCAN+rVV10": {"highest_filled": -4.62, "lowest_empty": -4.37}, "HSE06-D3(BJ)": {"highest_filled": -4.65, "lowest_empty": -4.13}}, "dipole_e_Å": -0.12, "positions_Å": "Si6 6.27 6.11 25.10; Ge8 7.87 7.72 26.04; Ge12 7.03 4.00 24.46; Ge13 4.19 6.93 24.37"}, {"state": "Si in the second atomic layer", "formula": "Ge₁₁₁SiH₁₆", "forms_relaxed_by_dft": 4, "bonded_neighbours_Å": {"Si12": "Ge4 2.37, Ge20 2.40, Ge22 2.40, Ge6 2.45"}, "loewdin_charges_e": {"Si12": 0.11, "mean of all atoms": 0.03}, "gap_eV": {"r²SCAN+rVV10": 0.21, "HSE06-D3(BJ)": 0.49}, "band_edges_from_the_vacuum_eV": {"r²SCAN+rVV10": {"highest_filled": -4.58, "lowest_empty": -4.37}, "HSE06-D3(BJ)": {"highest_filled": -4.62, "lowest_empty": -4.13}}, "dipole_e_Å": -0.1, "positions_Å": "Ge4 8.95 3.39 25.17; Ge6 5.95 5.75 26.01; Si12 6.91 4.25 24.33; Ge20 5.54 2.76 23.05; Ge22 8.21 5.53 22.78"}, {"state": "Si in the third atomic layer (between the dimer rows)", "formula": "Ge₁₁₁SiH₁₆", "forms_relaxed_by_dft": 2, "bonded_neighbours_Å": {"Si20": "Ge26 2.39, Ge12 2.39, Ge9 2.39, Ge27 2.40"}, "loewdin_charges_e": {"Si20": 0.15, "mean of all atoms": 0.03}, "gap_eV": {"r²SCAN+rVV10": 0.17, "HSE06-D3(BJ)": 0.48}, "band_edges_from_the_vacuum_eV": {"r²SCAN+rVV10": {"highest_filled": -4.54, "lowest_empty": -4.37}, "HSE06-D3(BJ)": {"highest_filled": -4.59, "lowest_empty": -4.12}}, "dipole_e_Å": -0.08, "positions_Å": "Ge9 4.22 1.24 24.36; Ge12 6.84 4.20 24.34; Si20 5.50 2.73 23.01; Ge26 6.88 1.41 21.57; Ge27 4.12 4.06 21.57"}, {"state": "Si in the third atomic layer (under a dimer row)", "formula": "Ge₁₁₁SiH₁₆", "forms_relaxed_by_dft": 2, "bonded_neighbours_Å": {"Si22": "Ge30 2.36, Ge28 2.36, Ge14 2.40, Ge12 2.41"}, "loewdin_charges_e": {"Si22": 0.13, "mean of all atoms": 0.03}, "gap_eV": {"r²SCAN+rVV10": 0.16, "HSE06-D3(BJ)": 0.47}, "band_edges_from_the_vacuum_eV": {"r²SCAN+rVV10": {"highest_filled": -4.52, "lowest_empty": -4.36}, "HSE06-D3(BJ)": {"highest_filled": -4.59, "lowest_empty": -4.12}}, "dipole_e_Å": -0.06, "positions_Å": "Ge12 7.02 4.12 24.31; Ge14 9.47 6.82 24.30; Si22 8.22 5.49 22.75; Ge28 9.56 4.13 21.37; Ge30 6.88 6.86 21.37"}, {"state": "Si in the fourth atomic layer (between the dimer rows)", "formula": "Ge₁₁₁SiH₁₆", "forms_relaxed_by_dft": 2, "bonded_neighbours_Å": {"Si27": "Ge38 2.39, Ge21 2.40, Ge35 2.40, Ge20 2.40"}, "loewdin_charges_e": {"Si27": 0.14, "mean of all atoms": 0.03}, "gap_eV": {"r²SCAN+rVV10": 0.14, "HSE06-D3(BJ)": 0.46}, "band_edges_from_the_vacuum_eV": {"r²SCAN+rVV10": {"highest_filled": -4.52, "lowest_empty": -4.37}, "HSE06-D3(BJ)": {"highest_filled": -4.59, "lowest_empty": -4.12}}, "dipole_e_Å": -0.06, "positions_Å": "Ge20 5.47 2.76 22.99; Ge21 2.77 5.46 22.99; Si27 4.14 4.13 21.54; Ge35 2.82 2.82 20.04; Ge38 5.45 5.45 20.02"}, {"state": "Si in the fourth atomic layer (under a dimer row)", "formula": "Ge₁₁₁SiH₁₆", "forms_relaxed_by_dft": 2, "bonded_neighbours_Å": {"Si30": "Ge22 2.36, Ge38 2.36, Ge40 2.36, Ge24 2.36"}, "loewdin_charges_e": {"Si30": 0.13, "mean of all atoms": 0.03}, "gap_eV": {"r²SCAN+rVV10": 0.14, "HSE06-D3(BJ)": 0.46}, "band_edges_from_the_vacuum_eV": {"r²SCAN+rVV10": {"highest_filled": -4.51, "lowest_empty": -4.37}, "HSE06-D3(BJ)": {"highest_filled": -4.58, "lowest_empty": -4.12}}, "dipole_e_Å": -0.06, "positions_Å": "Ge22 8.19 5.52 22.74; Ge24 5.51 8.22 22.74; Si30 6.86 6.88 21.35; Ge38 5.49 5.49 20.02; Ge40 8.26 8.26 20.04"}, {"state": "Si in the sixth atomic layer", "formula": "Ge₁₁₁SiH₁₆", "forms_relaxed_by_dft": 2, "bonded_neighbours_Å": {"Si44": "Ge52 2.37, Ge36 2.38, Ge38 2.38, Ge54 2.38"}, "loewdin_charges_e": {"Si44": 0.14, "mean of all atoms": 0.03}, "gap_eV": {"r²SCAN+rVV10": 0.16, "HSE06-D3(BJ)": 0.47}, "band_edges_from_the_vacuum_eV": {"r²SCAN+rVV10": {"highest_filled": -4.53, "lowest_empty": -4.37}, "HSE06-D3(BJ)": {"highest_filled": -4.59, "lowest_empty": -4.12}}, "dipole_e_Å": -0.07, "positions_Å": "Ge36 8.19 2.75 19.97; Ge38 5.46 5.41 19.99; Si44 6.83 4.09 18.55; Ge52 5.50 2.77 17.11; Ge54 8.21 5.46 17.17"}, {"state": "Si in the ninth atomic layer", "formula": "Ge₁₁₁SiH₁₆", "forms_relaxed_by_dft": 2, "bonded_neighbours_Å": {"Si70": "Ge59 2.37, Ge77 2.38, Ge76 2.38, Ge62 2.38"}, "loewdin_charges_e": {"Si70": 0.14, "mean of all atoms": 0.03}, "gap_eV": {"r²SCAN+rVV10": 0.14, "HSE06-D3(BJ)": 0.46}, "band_edges_from_the_vacuum_eV": {"r²SCAN+rVV10": {"highest_filled": -4.52, "lowest_empty": -4.37}, "HSE06-D3(BJ)": {"highest_filled": -4.59, "lowest_empty": -4.12}}, "dipole_e_Å": -0.06, "positions_Å": "Ge59 4.13 4.14 15.62; Ge62 6.83 6.83 15.67; Si70 5.49 5.49 14.22; Ge76 6.84 4.14 12.81; Ge77 4.14 6.84 12.81"}]}, "run_times": ["r²SCAN+rVV10 relaxation in our DFT code, with the learned potential PET-MAD choosing the steps, 18 runs (128 atoms): 188 to 627 s each on 16 vCPUs (AMD EPYC, AMD EPYC 9755, AMD EPYC 9R45, Intel Xeon, Intel Xeon 6975P-C).", "r²SCAN+rVV10 single point in our DFT code, with a search for lower electronic states, 18 runs (128 atoms): 321 to 1,272 s each on 16 vCPUs (AMD EPYC, Intel Xeon).", "rev-vdW-DF2 single point in our DFT code, with a search for lower electronic states, 8 runs (128 atoms): 301 to 1,113 s each on 16 vCPUs (AMD EPYC, Intel Xeon).", "RPBE single point in our DFT code, with a search for lower electronic states, 8 runs (128 atoms): 194 to 490 s each on 16 vCPUs (AMD EPYC, Intel Xeon).", "HSE06-D3(BJ) single point in our DFT code, with a search for lower electronic states, 8 runs (128 atoms): 897 to 2,051 s each on 32 vCPUs (AMD EPYC 9755, Intel Xeon)."]}